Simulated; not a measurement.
{"formula": "Ta2Ni2Ga", "space_group": "Cmmm", "property": "orbital make-up of the electronic states", "method": {"name": "r²SCAN, with Löwdin's projections of the states", "program": "our DFT code", "known_error": "In our tests on 61 crystals, our DFT code and VASP agreed within 0.05 eV on a centre and 1 point on a share nine times in ten, but another choice of orbitals often changes a share by 10 to 60% of itself, and typically moves a centre by 0.1 eV, or by 0.3 for an early metal's d and 0.7 for a metal's p."}, "notes": ["Our DFT code projects the states on free atoms' orbitals, made orthogonal by Löwdin's method, and our own script averages over energy, so counts and shares are approximate.", "A shell's centre is the mean energy of the middle 80% of its filled states, over all its element's atoms, and its marks are the means around their 10% and 90% points. Its count includes its share of the bonds, so a formally empty shell has one too.", "Energies are from the Fermi level, and states are counted down to −12 eV, or −17 for Ta 5d, Ga 4s and Ga 4p. A shell may have gaps between its marks, so its centre is a mean and needn't be a level. Weight in a distant band can pull a mark far out, and the centre too.", "Densities of states are of both spins, and are converged to about 5%, except beside narrow peaks and in dips. Those at the Fermi level are averaged over about 0.1 eV, so beside a steep edge they take in its tail.", "The rest of the states lies in shells that aren't named, such as most elements' outer s, or in no orbital, as between the atoms. Most metals' empty p shells aren't projected on, so their neighbours' counts and shares take in part of that weight.", "These states are calculated without spin–orbit coupling, which would split Ta 5d."], "structure": {"cell": {"a": 4.088, "b": 12.415, "c": 2.774}, "sites": [["Ta", "4i", 0, 0.1222, 0], ["Ni", "4j", 0, 0.3035, 0.5], ["Ga", "2c", 0.5, 0, 0.5]], "relaxed_in": "r²SCAN", "starting_structure": "a calculated one from the Alexandria database"}, "values": {"filled_shells": {"Ta 5d": {"electrons_per_atom": 4.1, "centre_eV": -2.58, "lower_mark_eV": -5.3, "upper_mark_eV": -0.4}, "Ni 3d": {"electrons_per_atom": 8.8, "centre_eV": -2.35, "lower_mark_eV": -3.9, "upper_mark_eV": -1.0}, "Ga 4s": {"electrons_per_atom": 1.1, "centre_eV": -7.37, "lower_mark_eV": -9.8, "upper_mark_eV": -2.8}, "Ga 4p": {"electrons_per_atom": 2.5, "centre_eV": -3.68, "lower_mark_eV": -7.5, "upper_mark_eV": -0.9}}, "states_at_the_fermi_level_per_eV_per_atom": 0.57, "mean_states_per_eV_per_atom_in_ranges_from_the_fermi_level": {"−1.5 to 0 eV": 0.99, "−0.3 to 0 eV": 0.69, "0 to 0.3 eV": 0.5, "0 to 1.5 eV": 0.53}, "shares_at_the_fermi_level_percent": {"Ta 5d": 52, "Ni 3d": 29, "Ga 4p": 7, "Ga 4s": 2, "the rest": 10}, "states_at_the_fermi_level_per_eV_per_atom_of_its_element": {"Ta 5d": 0.74, "Ni 3d": 0.41, "Ga 4s": 0.055, "Ga 4p": 0.21}}, "ground_state": {"method": "r²SCAN", "program": "our DFT code", "energy_above_hull_meV_per_atom": 83, "magnetic_order": "none"}, "notes_on_the_results": {"notes": ["Within 1.5 eV of the Fermi level the density of states, per eV and atom and averaged over about 0.1 eV, is highest (1.56) at the lower end of that range. Within 1.5 eV of the Fermi level it is lowest (0.37) at the upper end of that range."]}, "run_times": {"this_property": ["Our DFT code, r²SCAN single point with density of states (5 atoms, 1,053 k-points, 6,936-point k-mesh for the density of states): 23 s on 16 vCPUs (AMD EPYC)."]}}